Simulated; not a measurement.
{"formula": "SrHf4N6", "space_group": "Cmcm", "property": "band gap", "method": {"name": "HSE06, without phonons or spin–orbit coupling, but for the values that name the coupling", "program": "dft", "known_error": "In our tests on 150 semiconductors to which it gave 1 to 4 eV, HSE06 missed the measured gap by 0.3 eV on average, and was up to about 1 eV too narrow in ionic ones."}, "notes": ["The change that spin–orbit coupling makes to the gap is from HSE06 made self-consistent with it.", "Coordinates of k are in the reciprocal axes of the conventional cell."], "values": {"band_gap_eV": 1.39, "gap_type": "direct", "valence_top_at": "zone-boundary point k = (0, 1, 0)", "conduction_bottom_at": "zone-boundary point k = (0, 1, 0)", "least_direct_gap_eV": 1.39, "band_gap_with_spin_orbit_eV": 1.39, "least_direct_gap_with_spin_orbit_eV": 1.39}, "structure": {"cell": {"a": 3.204, "b": 10.674, "c": 16.805}, "sites": [["Sr", "4c", 0, 0.1514, 0.25], ["Hf", "8f", 0, 0.1025, 0.6387], ["Hf", "8f", 0, 0.3687, 0.547], ["N", "4a", 0, 0, 0], ["N", "4c", 0, 0.8301, 0.25], ["N", "8f", 0, 0.2646, 0.0789], ["N", "8f", 0, 0.4742, 0.6491]], "relaxed_in": "r²SCAN", "starting_structure": "a calculated one from the Alexandria database"}, "ground_state": {"method": "r²SCAN", "program": "dft", "energy_above_hull_meV_per_atom": 0, "band_gap_eV": 0.88, "band_gap_with_spin_orbit_eV": 0.88, "magnetic_order": "none"}, "run_times": {"this_property": ["HSE06 single point with band energies, 2 runs (22 atoms): 27 s (15 k-points, bands at 1 k-point) and 93 s (54 k-points, bands at 3 k-points) on 16 vCPUs (AMD EPYC).", "HSE06+SOC single point with band energies (22 atoms, 15 k-points, bands at 1 k-point): 2.4 min on 32 vCPUs (AMD EPYC).", "Together these used 1.8 vCPU-hours."]}}